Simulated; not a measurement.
{"kind": "the pinning of a ferroelectric domain wall by a point defect", "material": "PbTiO₃", "phase": "the tetragonal perovskite (P4mm), whose non-polar parent is cubic", "condition": "on its own relaxed lattice", "wall": "head-to-tail 90° wall on (101)", "defect": "Mn in place of Ti, neutral", "site": "at (0.5, 0.5, 0.5) of the non-polar parent's cell", "method": "Plane-wave PAW DFT at 0 K, with no applied field and no zero-point energy, in our DFT code, whose builds are named with the runs below. The main method is r²SCAN+rVV10, on whose forces the structures were relaxed. The periodic cell has 260 sites and two walls, and is 37 Å long. Its vectors are held at the clean cell's for each place. The defect repeats every 9.6 Å along the wall, one to 89 Å², and every energy is for that area. One wall was put at 7 places, 1.4 Å apart. At each, the defect began on its own site, wherever the switching had carried that, and its diffusion wasn't searched. Deep in a domain the defect lies 10.0 Å or more from either wall. Each time DFT relaxed it, the learned potential PET-MAD then relaxed 11 shaken copies, and DFT tried the lowest other forms that it found, and those from the wall's other places, if any. These walls slide easily, so each was held in place by one weighted sum of the polar shifts about it, with steps that PET-MAD proposed, and the barriers are read from those seven energies, which makes them lower bounds. At the lowest place the wall was then let go. The values in r²SCAN, PBEsol, LDA and HSE06 are single points on the main method's structures, which tend to agree better than separate relaxations would. In one test such points' barriers in the LDA and HSE06 changed by 15 mJ/m² with the cell's length, which is more than this wall's whole barrier, so those aren't given. Our DFT code's energies are on a shifted 2×2×1 k-mesh, at a cutoff of 540 eV (510 in HSE06). Its search for lower electronic states was on for each of those points, and the defect's were spin-polarised.", "numerical_checks": "For 55 cases in AlN, GaN and ZnO, a cell of 1.5 or 2 times the area, with longer columns, changed 54 bindings by 0.012 eV on average (7% of their mean size, and 0.15 eV at most, though some under 0.04 eV rose by half or more), and one by 0.22 eV, or 46% (GaN's N vacancy with a charge of +3, which took another form in the wider cell). But the barrier through the defect, less the clean wall's, fell in 46 of the 47 that have one, on average by about 100% of its mean size, and in nine enough to change its sign. For three defects in PbTiO₃, at 2.25 times the area, those two changes were 27% and 87%. For six at HfO₂'s Pbca wall, at twice the area, they were 7% and 104%, and for a charged vacancy the second changed sign. At another of HfO₂'s (010) walls three bindings fell by 8 to 38%, most for a charged vacancy that had held the wall partway through a step. So barriers, and such bindings, hold only for the cell that is named. Other walls of fluorites, and the niobates, hadn't been compared so. In 16 cases VASP's bindings on the same structures differed by 4% on average. Three times as many shaken copies changed none of 15 defects in AlN, HfO₂ and PbTiO₃ by over 1 meV, but shakes can miss a lower form altogether. Only fluorites can have had such starts, and the method says if they did. ", "series": ["The head-to-tail 90° wall on (101), in PbTiO₃, on its own relaxed lattice, with a defect at (0.5, 0.5, 0.5) of the non-polar parent's cell, in a supercell of 260 sites, changing the defect"], "lab_check": "No measured barrier or binding energy was found, nor any directly measured wall energy, so those are unchecked. The check on walls' widths was missed. In the main method PbTiO₃'s 90° wall has a width 2ξ of 3.5 Å, against 10 to 15 Å imaged at room temperature (65 to 77% less), and its energy of 70 mJ/m² is 40% above an estimate from those images (both as quoted in arXiv:cond-mat/0109257). Its 180° wall on SrTiO₃'s lattice goes from −90% to +90% in 1.4 cells, against 2 to 3 (arXiv:2209.01912). BaTiO₃'s 90° wall couldn't be compared, since its unstrained tetragonal phase is unstable at 0 K. PbTiO₃'s c/a is 1.086 in the main method and 1.167 in plain r²SCAN, against 1.064 at room temperature (2 and 10% more; doi:10.1107/S2052520616005114). Fe paired with an oxygen vacancy pins walls more than Nb does, as the hardening of PZT suggests (PMC5458888).", "frame": "The wall lies in the xy plane, with the domain A above it and B below, and a step moves it upwards, so that B grows. From the non-polar parent, A's cations are shifted against its anions towards +x, and B's towards −x, and at a 90° wall both towards +z as well. A row is a line of atoms along x.", "meanings": "The binding energy is how far the lowest of the wall's places lies below the defect deep in the domain that it prefers. It's about zero or negative for a defect that repels the wall. The highest climb is the largest rise from any place to a later one as the wall passes, where steps beyond those calculated are taken to have the clean barrier.", "binding_energy_eV": {"r²SCAN+rVV10": 0.072, "r²SCAN": 0.072, "PBEsol": 0.075, "LDA": 0.077, "HSE06": 0.067}, "energy_deep_in_B_less_that_deep_in_A_eV": {"r²SCAN+rVV10": 0.0, "r²SCAN": 0.001, "PBEsol": 0.002, "LDA": 0.006, "HSE06": 0.005}, "clean_wall's_barrier_eV": {"r²SCAN+rVV10": 0.043, "r²SCAN": 0.047, "PBEsol": 0.047}, "highest_climb_to_pass_the_defect_upwards_and_downwards_eV": {"r²SCAN+rVV10": [0.144, 0.115], "r²SCAN": [0.151, 0.119], "PBEsol": [0.162, 0.122]}, "as_the_wall_passes": {"states": ["defect deep in A", "wall 4.3 Å below the defect", "wall 2.9 Å below the defect", "wall 1.2 Å below the defect", "wall 0.1 Å below the defect", "wall 1.4 Å above the defect", "wall 2.7 Å above the defect", "wall 4.2 Å above the defect", "defect deep in B"], "energies_eV": {"r²SCAN+rVV10": [0.0, 0.002, -0.072, -0.041, 0.029, 0.072, 0.002, 0.0], "r²SCAN": [0.0, -0.009, 0.007, -0.072, -0.037, 0.079, 0.002, 0.001], "PBEsol": [0.0, 0.003, -0.075, -0.034, 0.04, 0.087, 0.006, 0.002], "LDA": [0.0, -0.005, -0.077, 0.063, 0.006, 0.006], "HSE06": [0.0, 0.001, -0.067, 0.054, -0.002, 0.005]}}, "in_r²SCAN+rVV10": {"clean_wall_energy_mJ_per_m2": 69, "single_domain": {"lattice_Å": {"a": 3.875, "c": 4.21}, "change_of_polarisation_as_the_wall_passes_by_Berry_phases_µC_per_cm2": 142.2}, "deep_in_A": {"Mn in place of Ti": {"distances_to_the_nearest_counter_ions_Å": [1.77, 1.9, 1.91, 1.92, 1.93, 2.23], "Bader_charge": 1.98, "moment_µB": 2.62}, "furthest_move_of_a_host_atom": "O, by 0.17 Å"}, "deep_in_B": {"Mn in place of Ti": {"distances_to_the_nearest_counter_ions_Å": [1.77, 1.9, 1.92, 1.92, 1.93, 2.23], "Bader_charge": 1.98, "moment_µB": 2.62}, "furthest_move_of_a_host_atom": "O, by 0.17 Å"}, "at_the_lowest_of_the_wall's_places": {"Mn in place of Ti": {"distances_to_the_nearest_counter_ions_Å": [1.8, 1.89, 1.91, 1.91, 1.99, 2.09], "Bader_charge": 1.99, "moment_µB": 2.64}, "furthest_move_of_a_host_atom": "Pb, by 0.15 Å"}}, "from_the_last_filled_level_to_the_first_empty_one_on_the_k-mesh_deep_in_A_deep_in_B_and_at_the_lowest_place_eV": {"r²SCAN+rVV10": [2.2, 2.2, 2.02], "HSE06": [2.88, 2.88, 2.71], "with_the_walls_and_no_defect": {"r²SCAN+rVV10": 2.36, "HSE06": 3.27}}, "structure_in_r²SCAN+rVV10": {"about": "The atoms within 3.9 Å of the defect at the lowest of the wall's places, in Å from it.", "atoms": ["Mn 0.000 0.000 0.000", "O 1.321 0.000 1.222", "O -1.422 0.000 1.241", "O -0.092 -1.906 -0.134", "O -0.093 1.906 -0.135", "O 1.344 0.000 -1.468", "O -1.438 -0.001 -1.511", "Pb -0.235 1.955 -2.600", "Pb -0.235 -1.955 -2.600", "Pb -2.660 -1.933 0.242", "Pb -2.660 1.934 0.242", "Pb 2.933 1.888 0.266", "Pb 2.934 -1.888 0.266", "Pb 0.459 -1.887 3.028", "Pb 0.459 1.889 3.028", "Ti 2.711 0.000 -2.670", "Ti -2.511 0.000 2.960", "Ti 0.065 3.886 0.127", "Ti 0.066 -3.886 0.127"]}, "run_times": ["r²SCAN+rVV10 relaxation of the unit cell in our DFT code, with starts or steps proposed by the learned potential PET-MAD, and its Berry phases (5 atoms): 31 s on 8 vCPUs (AMD EPYC).", "r²SCAN+rVV10 relaxations and elastic bands of a clean wall in our DFT code, with starts or steps proposed by the learned potential PET-MAD (65 atoms): 1,743 s on 8 vCPUs (AMD EPYC).", "r²SCAN+rVV10 single points in our DFT code, with a search for lower electronic states (65 atoms): 338 s on 8 vCPUs (AMD EPYC).", "r²SCAN+rVV10 relaxations of the clean wall in the defect's cell, in our DFT code, with starts or steps proposed by the learned potential PET-MAD (260 atoms): 2,021 s on 60 vCPUs (Intel Xeon).", "r²SCAN+rVV10 relaxations of the defect with the wall at one place, in our DFT code, with starts or steps proposed by the learned potential PET-MAD, 10 runs (260 atoms): 1,156 to 15,125 s each on 32 vCPUs (AMD EPYC, AMD EPYC 9755, Intel Xeon).", "r²SCAN+rVV10 relaxations in our DFT code, where the defect's forms at the wall's places differed, from each other's: 6 s on 32 vCPUs (Intel Xeon).", "r²SCAN+rVV10 single points in our DFT code, with a search for lower electronic states, 2 runs (260 atoms): 850 to 3,073 s each on 32 vCPUs (AMD EPYC, Intel Xeon).", "r²SCAN single points in our DFT code, with a search for lower electronic states, 2 runs (260 atoms): 750 to 5,479 s each on 32 vCPUs (AMD EPYC, AMD EPYC 9755).", "PBEsol single points in our DFT code, with a search for lower electronic states, 2 runs (260 atoms): 233 to 2,436 s each on 32 vCPUs (AMD EPYC, Intel Xeon).", "LDA single points in our DFT code, with a search for lower electronic states, 2 runs (260 atoms): 182 to 2,589 s each on 32 vCPUs (AMD EPYC, Intel Xeon).", "HSE06 single points in our DFT code, with a search for lower electronic states (260 atoms): 4,630 s on 60 vCPUs (Intel Xeon).", "HSE06 single points in our DFT code, with a search for lower electronic states (260 atoms): 850 s on one H100."]}